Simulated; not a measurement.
{"formula": "ZrCu2", "space_group": "I4/mmm", "property": "relaxed structure and formation energy", "method": {"name": "r²SCAN", "program": "dft", "known_error": "On alloys and other crystals with few anions or none in our tests, it missed measured formation enthalpies by 0.05 eV per atom and volumes by 1.5% on average. Its competing phases and elements may have used any of our builds. Put on one zero, their energies agreed within 0.13 meV per atom in nine of ten, but about one magnetic run in fifty ended in another state."}, "notes": ["A learned potential took the relaxation's first steps, and DFT finished it. No distortion of lower symmetry was looked for, except any that an order of spins or orbitals brings, so the crystal may be unstable against one.", "The hull is built from a list of measured and predicted phases of these elements, in the same method. Most of those were relaxed by a learned potential and then loosely by DFT, which in a few left the potential's cell as it was.", "In our tests the cohesive energies of 22 transition metals missed by 0.4 eV per atom on average, and a compound carries its elements' errors in proportion.", "The states at the Fermi level are averaged over about 0.1 eV.", "The formation energy is relative to ω-Zr (lower in r²SCAN than its usual form) and fcc Cu."], "structure": {"cell": {"a": 3.285, "c": 8.48}, "sites": [["Zr", "2a", 0, 0, 0], ["Cu", "4e", 0, 0, 0.3191]], "relaxed_in": "r²SCAN", "before_relaxation": {"source": "a calculated one from the Alexandria database", "space_group": "I4/mmm", "cell": {"a": 3.307, "c": 8.586}, "sites": [["Zr", "2a", 0, 0, 0], ["Cu", "4e", 0, 0, 0.3192]]}}, "values": {"formation_energy_eV_per_atom": -0.114, "energy_above_hull_meV_per_atom": 68, "cohesive_energy_eV_per_atom": 4.61, "band_gap_eV": 0.0, "states_at_fermi_level_per_eV_per_atom": 0.37, "unenhanced_sommerfeld_coefficient_mJ_per_K2_per_mol_of_atoms": 0.87, "density_g_per_cm3": 7.93, "volume_Å3_per_atom": 15.25, "magnetic_order": "none", "dimensions_of_bonding": 3, "is_polar": false, "nearest_neighbours_Å": {"Cu–Cu": 2.6, "Zr–Cu": 2.71}, "neighbours": {"Zr": "10 Cu (2 at 2.71 and 8 at 2.78 Å) and 4 Zr at 3.28 Å", "Cu": "5 Cu (4 at 2.60 and 1 at 3.07 Å) and 5 Zr (1 at 2.71 and 4 at 2.78 Å)"}, "lowest_mixture_of_other_formulas": [{"formula": "Zr3Cu8", "space_group": "Pnma", "share_of_atoms": 0.564, "formation_energy_eV_per_atom": -0.181, "structure_is_from": "the Materials Project"}, {"formula": "Zr7Cu10", "space_group": "Cmce", "share_of_atoms": 0.436, "formation_energy_eV_per_atom": -0.183, "structure_is_from": "the Materials Project"}], "energy_above_that_mixture_meV_per_atom": 68}, "notes_on_the_results": {"notes": ["Another structure of this formula, one from Alexandria in space group P6/mmm, lies 45 meV per atom below the crystal. That structure has a formation energy of −0.159 eV per atom and 15.1 Å³ per atom, and is listed with 3 atoms in its primitive cell. On its own mesh of k-points, that structure's gap is zero in r²SCAN.", "The relaxed crystal is itself among the listed phases, one built by analogy with a form of ZrAu₂.", "No lower state came from starting with parallel or opposed spins."]}, "run_times": {"relaxation_and_ground_state": ["The learned potential PET-MAD, first guess at the structure, which DFT may not use (3 atoms): 11 s on 4 vCPUs (Intel Xeon).", "r²SCAN single point, 9 runs: from 4 s (3 atoms, 864 k-points, light settings) to 23 s (6 atoms, 512 k-points, spin-polarised, light settings) on 4 vCPUs (Intel Xeon), summing to 1.7 min.", "r²SCAN relaxation (3 atoms, 864 k-points, 6 steps): 11 s on 4 vCPUs (Intel Xeon).", "r²SCAN relaxation (3 atoms, 4,608 k-points, 4 steps): 4 s on 16 vCPUs (AMD EPYC).", "r²SCAN single point with band energies (3 atoms, 972 k-points, bands at 387 k-points): 13 s on 4 vCPUs (Intel Xeon).", "Together these used 10 vCPU-minutes."]}}